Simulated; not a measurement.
{"formula": "LaMg3Rh", "space_group": "P2_1/m", "property": "plasma frequency and Fermi velocity", "method": {"name": "r²SCAN", "program": "The DFT code and BoltzTraP2 26.3.1", "known_error": "In our tests on 28 metals, its plasma frequencies missed the measured ones by 13% in the median and were mostly too high, most of all in the magnets Fe and FeSn, at 1.7 and 2.6 times the measured."}, "notes": ["BoltzTraP2 interpolated the bands from 5106 irreducible k-points. The sums over the Fermi surface are at 300 K, without spin–orbit coupling. The plasma frequency is Drude's, unscreened. All electrons are taken to have one mean free path λ, which isn't calculated. Correlations that make electrons heavier are left out."], "structure": {"cell": {"a": 5.503, "b": 6.034, "c": 7.374, "beta": 107.66}, "sites": [["La", "2e", 0.0893, 0.25, 0.4037], ["Mg", "2e", 0.0336, 0.25, 0.8868], ["Mg", "4f", 0.4801, 0.5036, 0.2028], ["Rh", "2e", 0.6733, 0.25, 0.5218]], "relaxed_in": "r²SCAN", "starting_structure": "a calculated one from the Alexandria database"}, "values": {"plasma_frequency_eV": 2.86, "rms_fermi_velocity_1e5_m_per_s": 4.03, "resistivity_times_mean_free_path_1e-16_ohm_m2": 25.8, "lowest_plasma_frequency_eV": 2.56, "highest_plasma_frequency_eV": 3.25, "resistivity_times_mean_free_path_along_best_axis_1e-16_ohm_m2": 20.6, "resistivity_times_mean_free_path_along_worst_axis_1e-16_ohm_m2": 31.4}, "ground_state": {"method": "r²SCAN", "program": "dft", "energy_above_hull_meV_per_atom": 24, "magnetic_order": "none"}, "notes_on_the_results": {"notes": ["The plasma frequency is 3.25 eV at 2° from [10−1], 2.71 at 15° from [101] and 2.56 along b, with a root mean square of 2.86. On their own k-mesh, these sums have 0.45 states per eV and atom at the Fermi level.", "The resistivity times λ is 20.6 × 10⁻¹⁶ Ω m² along [10−1], 28.0 at 16° from [101] and 31.4 along b, with a harmonic mean of 25.8."]}, "run_times": {"this_property": ["r²SCAN single point with band energies, 11 runs (10 atoms, 200 k-points): from 9 s (bands at 105 k-points) to 42 s (bands at 1,702 k-points) on 16 vCPUs, summing to 4.5 min.", "BoltzTraP2, band interpolation and Boltzmann transport, 4 runs (10 atoms, 6 bands): from 3 s (105 irreducible k-points) to 17 s (1,806 irreducible k-points) on 4 vCPUs, summing to 27 s.", "BoltzTraP2, band interpolation and Boltzmann transport (10 atoms, 6 bands, 5,106 irreducible k-points): 51 s on 32 vCPUs (AMD EPYC).", "Together these used 1.7 vCPU-hours."]}}